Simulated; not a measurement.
{"series": "Core levels of the products of the adsorption of BCl3 on α-Al₂O₃(0001)", "what_changes": "how the surface is ended", "about": "These values are gathered from the members' own records, and the series may have further members that aren't given here. A pair of members is compared in the methods that have both. The methods disagree on it if two put it in opposite orders, each by more than any stated margin, and it's otherwise too close to tell if one is within that margin. Signs are counted likewise. A percentage is null where the mean size is within the margin. Agreement between methods doesn't show that they're right.", "quantities": [{"quantity": "B 1s binding energy from the clean face's vacuum level, in eV", "methods_and_checks": ["Plane-wave PAW DFT in VASP 6.6.1, as the difference of total energies with and without a core hole, corrected on a surface for the hole's periodic images. Each functional takes the same structure, which r²SCAN+rVV10 in our DFT code relaxed, mostly from a learned potential's proposal. Each element's binding energies are tied to one measured line, so the functionals' agreement on their size shows little, and it's their changes between members that test them. The runs have a frozen core, and on our test molecules r²SCAN's 2p shifts of Al, Si, P and S were on average 6 to 7% larger than all-electron PySCF's, by up to 0.6 eV, and some metals' were off by as large a share or more. A small shift whose initial- and final-state parts nearly cancel can be off by a larger one. A member with unlike atoms of an element gives the sort that its note names. Unless the quantity names an element, that atom can be of another element from one member to the next, as the one that binds comes first. Outside metals each face has its own zero, its vacuum level, so a change of binding energy between faces includes that of their potentials, and spectra wouldn't show it as it stands. Members can differ in their site and coverage, and their own records have the known errors."], "members": [{"member": "bare α-Al₂O₃(0001)", "note": "1s of B in BCl2, bonded to 2 Cl, and to 2 O of the surface; its sort is unchecked against measurements", "r²SCAN": 198.65, "HSE06": 198.6, "PBEsol": 198.64}, {"member": "hydroxylated α-Al₂O₃(0001), with 5.1 terminal OH and 5.1 bridging OH per nm²", "note": "1s of B in BCl2, bonded to 2 Cl, and to 2 O of the surface; its sort is unchecked against measurements", "r²SCAN": 198.84, "HSE06": 198.75, "PBEsol": 198.79}], "agreement": {"margin": 0.1, "all methods": {"on_each_member's_sign": {"agree": 2, "disagree": 0}, "on_each_pair's_order": {"agree": 1, "disagree": 0}}, "HSE06 against r²SCAN": {"on_each_member's_sign": {"agree": 2, "disagree": 0}, "on_each_pair's_order": {"agree": 1, "disagree": 0}, "mean_difference": -0.07, "mean_absolute_difference_as_percent_of_the_mean_size": 0.0, "mean_absolute_difference_in_changes_between_members_as_percent_of_their_mean_size": 21.1}, "PBEsol against r²SCAN": {"on_each_member's_sign": {"agree": 2, "disagree": 0}, "on_each_pair's_order": {"agree": 1, "disagree": 0}, "mean_difference": -0.03, "mean_absolute_difference_as_percent_of_the_mean_size": 0.0, "mean_absolute_difference_in_changes_between_members_as_percent_of_their_mean_size": 21.1}}}, {"quantity": "shift from free BCl3's B bonded to 3 Cl, in eV", "methods_and_checks": ["Plane-wave PAW DFT in VASP 6.6.1, as the difference of total energies with and without a core hole, corrected on a surface for the hole's periodic images. Each functional takes the same structure, which r²SCAN+rVV10 in our DFT code relaxed, mostly from a learned potential's proposal. Each element's binding energies are tied to one measured line, so the functionals' agreement on their size shows little, and it's their changes between members that test them. The runs have a frozen core, and on our test molecules r²SCAN's 2p shifts of Al, Si, P and S were on average 6 to 7% larger than all-electron PySCF's, by up to 0.6 eV, and some metals' were off by as large a share or more. A small shift whose initial- and final-state parts nearly cancel can be off by a larger one. A member with unlike atoms of an element gives the sort that its note names. Unless the quantity names an element, that atom can be of another element from one member to the next, as the one that binds comes first. Outside metals each face has its own zero, its vacuum level, so a change of binding energy between faces includes that of their potentials, and spectra wouldn't show it as it stands. Members can differ in their site and coverage, and their own records have the known errors."], "members": [{"member": "bare α-Al₂O₃(0001)", "note": "1s of B in BCl2, bonded to 2 Cl, and to 2 O of the surface; counted from free BCl3's B bonded to 3 Cl; its sort is unchecked against measurements", "r²SCAN": -1.33, "HSE06": -1.38, "PBEsol": -1.34}, {"member": "hydroxylated α-Al₂O₃(0001), with 5.1 terminal OH and 5.1 bridging OH per nm²", "note": "1s of B in BCl2, bonded to 2 Cl, and to 2 O of the surface; counted from free BCl3's B bonded to 3 Cl; its sort is unchecked against measurements", "r²SCAN": -1.14, "HSE06": -1.23, "PBEsol": -1.19}], "agreement": {"margin": 0.1, "all methods": {"on_each_member's_sign": {"agree": 2, "disagree": 0}, "on_each_pair's_order": {"agree": 1, "disagree": 0}}, "HSE06 against r²SCAN": {"on_each_member's_sign": {"agree": 2, "disagree": 0}, "on_each_pair's_order": {"agree": 1, "disagree": 0}, "mean_difference": -0.07, "mean_absolute_difference_as_percent_of_the_mean_size": 5.7, "mean_absolute_difference_in_changes_between_members_as_percent_of_their_mean_size": 21.1}, "PBEsol against r²SCAN": {"on_each_member's_sign": {"agree": 2, "disagree": 0}, "on_each_pair's_order": {"agree": 1, "disagree": 0}, "mean_difference": -0.03, "mean_absolute_difference_as_percent_of_the_mean_size": 2.4, "mean_absolute_difference_in_changes_between_members_as_percent_of_their_mean_size": 21.1}}}, {"quantity": "Cl 2p3/2 binding energy from the clean face's vacuum level, in eV", "methods_and_checks": ["Plane-wave PAW DFT in VASP 6.6.1, as the difference of total energies with and without a core hole, corrected on a surface for the hole's periodic images. Each functional takes the same structure, which r²SCAN+rVV10 in our DFT code relaxed, mostly from a learned potential's proposal. Each element's binding energies are tied to one measured line, so the functionals' agreement on their size shows little, and it's their changes between members that test them. The runs have a frozen core, and on our test molecules r²SCAN's 2p shifts of Al, Si, P and S were on average 6 to 7% larger than all-electron PySCF's, by up to 0.6 eV, and some metals' were off by as large a share or more. A small shift whose initial- and final-state parts nearly cancel can be off by a larger one. A member with unlike atoms of an element gives the sort that its note names. Unless the quantity names an element, that atom can be of another element from one member to the next, as the one that binds comes first. Outside metals each face has its own zero, its vacuum level, so a change of binding energy between faces includes that of their potentials, and spectra wouldn't show it as it stands. Members can differ in their site and coverage, and their own records have the known errors."], "members": [{"member": "bare α-Al₂O₃(0001)", "note": "2p3/2 of Cl in BCl2, bonded to B, and to Al of the surface; its sort is unchecked against measurements", "r²SCAN": 204.91, "HSE06": 204.89, "PBEsol": 204.92}, {"member": "hydroxylated α-Al₂O₃(0001), with 5.1 terminal OH and 5.1 bridging OH per nm²", "note": "2p3/2 of Cl, bonded to Al of the surface; its sort is unchecked against measurements", "r²SCAN": 204.51, "HSE06": 204.51, "PBEsol": 204.45}], "agreement": {"margin": 0.1, "all methods": {"on_each_member's_sign": {"agree": 2, "disagree": 0}, "on_each_pair's_order": {"agree": 1, "disagree": 0}}, "HSE06 against r²SCAN": {"on_each_member's_sign": {"agree": 2, "disagree": 0}, "on_each_pair's_order": {"agree": 1, "disagree": 0}, "mean_difference": -0.01, "mean_absolute_difference_as_percent_of_the_mean_size": 0.0, "mean_absolute_difference_in_changes_between_members_as_percent_of_their_mean_size": 5.0}, "PBEsol against r²SCAN": {"on_each_member's_sign": {"agree": 2, "disagree": 0}, "on_each_pair's_order": {"agree": 1, "disagree": 0}, "mean_difference": -0.025, "mean_absolute_difference_as_percent_of_the_mean_size": 0.0, "mean_absolute_difference_in_changes_between_members_as_percent_of_their_mean_size": 17.5}}}, {"quantity": "shift from free BCl3's Cl bonded to B, in eV", "methods_and_checks": ["Plane-wave PAW DFT in VASP 6.6.1, as the difference of total energies with and without a core hole, corrected on a surface for the hole's periodic images. Each functional takes the same structure, which r²SCAN+rVV10 in our DFT code relaxed, mostly from a learned potential's proposal. Each element's binding energies are tied to one measured line, so the functionals' agreement on their size shows little, and it's their changes between members that test them. The runs have a frozen core, and on our test molecules r²SCAN's 2p shifts of Al, Si, P and S were on average 6 to 7% larger than all-electron PySCF's, by up to 0.6 eV, and some metals' were off by as large a share or more. A small shift whose initial- and final-state parts nearly cancel can be off by a larger one. A member with unlike atoms of an element gives the sort that its note names. Unless the quantity names an element, that atom can be of another element from one member to the next, as the one that binds comes first. Outside metals each face has its own zero, its vacuum level, so a change of binding energy between faces includes that of their potentials, and spectra wouldn't show it as it stands. Members can differ in their site and coverage, and their own records have the known errors."], "members": [{"member": "bare α-Al₂O₃(0001)", "note": "2p3/2 of Cl in BCl2, bonded to B, and to Al of the surface; counted from free BCl3's Cl bonded to B; its sort is unchecked against measurements", "r²SCAN": -1.96, "HSE06": -2.0, "PBEsol": -1.95}, {"member": "hydroxylated α-Al₂O₃(0001), with 5.1 terminal OH and 5.1 bridging OH per nm²", "note": "2p3/2 of Cl, bonded to Al of the surface; counted from free BCl3's Cl bonded to B; its sort is unchecked against measurements", "r²SCAN": -2.37, "HSE06": -2.38, "PBEsol": -2.41}], "agreement": {"margin": 0.1, "all methods": {"on_each_member's_sign": {"agree": 2, "disagree": 0}, "on_each_pair's_order": {"agree": 1, "disagree": 0}}, "HSE06 against r²SCAN": {"on_each_member's_sign": {"agree": 2, "disagree": 0}, "on_each_pair's_order": {"agree": 1, "disagree": 0}, "mean_difference": -0.025, "mean_absolute_difference_as_percent_of_the_mean_size": 1.2, "mean_absolute_difference_in_changes_between_members_as_percent_of_their_mean_size": 7.3}, "PBEsol against r²SCAN": {"on_each_member's_sign": {"agree": 2, "disagree": 0}, "on_each_pair's_order": {"agree": 1, "disagree": 0}, "mean_difference": -0.015, "mean_absolute_difference_as_percent_of_the_mean_size": 1.2, "mean_absolute_difference_in_changes_between_members_as_percent_of_their_mean_size": 12.2}}}, {"quantity": "shift from the substrate's own line, of a surface atom that the species has changed, in eV", "methods_and_checks": ["Plane-wave PAW DFT in VASP 6.6.1, as the difference of total energies with and without a core hole, corrected on a surface for the hole's periodic images. Each functional takes the same structure, which r²SCAN+rVV10 in our DFT code relaxed, mostly from a learned potential's proposal. Each element's binding energies are tied to one measured line, so the functionals' agreement on their size shows little, and it's their changes between members that test them. The runs have a frozen core, and on our test molecules r²SCAN's 2p shifts of Al, Si, P and S were on average 6 to 7% larger than all-electron PySCF's, by up to 0.6 eV, and some metals' were off by as large a share or more. A small shift whose initial- and final-state parts nearly cancel can be off by a larger one. A member with unlike atoms of an element gives the sort that its note names. Unless the quantity names an element, that atom can be of another element from one member to the next, as the one that binds comes first. Outside metals each face has its own zero, its vacuum level, so a change of binding energy between faces includes that of their potentials, and spectra wouldn't show it as it stands. Members can differ in their site and coverage, and their own records have the known errors."], "members": [{"member": "bare α-Al₂O₃(0001)", "note": "1s of surface O bonded to 2 Al, and to B of the species; its sort is unchecked against measurements", "r²SCAN": 1.48, "HSE06": 1.49, "PBEsol": 1.4}, {"member": "hydroxylated α-Al₂O₃(0001), with 5.1 terminal OH and 5.1 bridging OH per nm²", "note": "2p3/2 of surface Al bonded to 3 O, and to Cl of the species; its sort is unchecked against measurements", "r²SCAN": -0.01, "HSE06": 0.01, "PBEsol": 0.07}], "agreement": {"margin": 0.1, "all methods": {"on_each_member's_sign": {"agree": 1, "disagree": 0, "too_close_to_tell": 1}, "on_each_pair's_order": {"agree": 1, "disagree": 0}}, "HSE06 against r²SCAN": {"on_each_member's_sign": {"agree": 1, "disagree": 0, "too_close_to_tell": 1}, "on_each_pair's_order": {"agree": 1, "disagree": 0}, "mean_difference": 0.015, "mean_absolute_difference_as_percent_of_the_mean_size": 2.0, "mean_absolute_difference_in_changes_between_members_as_percent_of_their_mean_size": 0.7}, "PBEsol against r²SCAN": {"on_each_member's_sign": {"agree": 1, "disagree": 0, "too_close_to_tell": 1}, "on_each_pair's_order": {"agree": 1, "disagree": 0}, "mean_difference": 0.0, "mean_absolute_difference_as_percent_of_the_mean_size": 10.7, "mean_absolute_difference_in_changes_between_members_as_percent_of_their_mean_size": 10.7}}}]}